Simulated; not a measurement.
{"material": "amorphous SiO₂/largely crystalline HfO₂ with an oxide layer of 75% Ga and 25% Ba", "family": "dipole layers between amorphous silica and largely crystalline hafnia", "design": {"dopant": "Ga", "codopant": "Ba", "share": 25}, "added_cations_1e14_per_cm2": {"Ba": 1.81, "Ga": 5.44}, "method": "Learned potentials made this structure. NEP89 quenched the two films, and PET-MAD relaxed them, and then, with every mass set to 25 u, melted the middle of the stack at 5000 K, held it at 3200 K for 4.5 ps, cooled it to 1400 K in 9 ps and then to 100 K, and relaxed it. r²SCAN at 500 eV (PAW, Γ point, dipole correction) then relaxed it for up to 12 steps, towards 0.12 eV/Å. Atoms tagged 0 stayed where the potentials put them, and those tagged 2 moved as one body. The undoped stacks' and crystalline oxides' values were calculated beforehand in the DFT code, with the same PAW files. A threshold shift is the vacuum step of a blank, which is the same stack with a layer of HfO₂, less this stack's.", "check_against_measurements": "This method missed its check: for six elements, differences between mean shifts were 0.32 V off, where 0.25 was allowed and predicting no change gives 0.44. That supports a large change's direction, and not its size. The other quantities are unchecked. No measured shift was compared for Ba. No measured shift was compared for Ga.", "limits": "There is no silicon channel, gate metal or fixed charge, and the layer was put at the interface by hand. The potentials have no explicit long-range electrostatics. PET-MAD's energies favour large dipoles more than r²SCAN's do, so it probably exaggerates differences between layers. The slab's free faces can set its gap. The melt's height is fixed by an assumed volume for each oxide, which the added thickness mostly repeats.", "note": "This is one small glass. Its step scatters from glass to glass by 0.6 to 1.2 V, depending on the layer, so only the mean of many is a prediction. A state's shares are as the DFT code divides it among the atoms, and another division would give other shares.", "zero_of_the_shifts": "The blank only adds HfO₂ to HfO₂, which should shift nothing, yet its vacuum step lies 0.26 ± 0.05 V from that of the stack with no layer, for an unknown cause. So the zero of these shifts is unsure by about that much, and those from the blank were mostly more negative than the measured ones.", "threshold_shift_of_all_cells_V": {"mean": -0.39, "standard_error": 0.079, "cells": 128, "mean_from_the_stack_with_no_layer": -0.126}, "r2SCAN": {"vacuum_step_hafnia_less_silica_eV": -1.701, "slab_gap_eV": 3.56, "highest_filled_state_shares": {"O": 0.93, "Si": 0.04, "Hf": 0.0, "Ga": 0.0, "Ba": 0.03}, "lowest_empty_state_shares": {"O": 0.47, "Si": 0.01, "Hf": 0.45, "Ga": 0.06, "Ba": 0.01}, "threshold_shift_V": 0.424, "largest_force_left_eV_per_angstrom": 0.091, "dopants": {"Ba": {"effective_coordination_number": 5.62, "oxygen_bond_angstrom": 2.739, "share_of_its_oxygens_on_Si": 0.77, "share_of_its_oxygens_on_Hf": 0.08}, "Ga": {"effective_coordination_number": 3.88, "oxygen_bond_angstrom": 1.852, "share_of_its_oxygens_on_Si": 0.42, "share_of_its_oxygens_on_Hf": 0.53}}, "Si_O_Si_bridges": 42, "oxygens_on_one_Si": 12, "O_O_bonds": 0}, "structure_from_the_learned_potentials": {"cell_angstrom": [10.5, 10.5, 29.0], "elements": "O O O O O O Si O Si Si Si O O O O O Si Si Si O O O O O O Si Si Si O O O Si O O O O Si O O O O Si O O O O Si Si O O Si Si O O Si O O O O O Si Si Si Si O O O Si O O O Si O O Hf O O Hf Hf Hf O O O Hf O O O O Hf O O O Hf O O Hf O O O O Hf O Hf O O Hf O O O O O O Hf Hf Hf O Hf Hf O O O Hf Hf O Hf O O O Hf O Hf O O O O O O O O Hf Hf O O Hf Ga O Ba O O Ga O O Ba Ga O O O O O Ga Ga Ga O", "tags": "0100011001001011101011011001110111101000011011110111000011000001101010102222111211211221221221212221112212222111221111111222111212112121212222111111111111111111111", "positions_angstrom": [[2.609, 7.785, 8.311], [0.689, 5.03, 12.975], [5.663, 5.964, 8.528], [4.306, 8.141, 6.363], [8.296, 1.01, 6.199], [7.369, 7.933, 11.974], [8.79, 1.799, 12.096], [8.242, 5.737, 7.523], [5.286, 4.387, 8.462], [10.191, 4.71, 11.725], [10.488, 8.053, 6.477], [6.395, 3.799, 7.452], [2.685, 3.4, 9.985], [2.153, 3.563, 5.743], [5.341, 3.687, 9.882], [0.898, 9.748, 9.778], [3.13, 10.034, 15.056], [8.825, 5.439, 6.036], [1.232, 8.126, 9.255], [3.838, 4.085, 7.8], [4.388, 1.275, 9.883], [4.367, 2.928, 12.027], [0.274, 1.742, 6.032], [6.721, 10.171, 13.158], [5.752, 4.13, 14.264], [6.728, 1.001, 6.53], [0.624, 3.317, 6.277], [4.592, 7.849, 13.792], [7.764, 6.784, 9.795], [9.285, 0.756, 10.878], [6.477, 1.127, 8.157], [5.57, 0.319, 9.289], [2.81, 10.083, 16.648], [6.311, 10.06, 10.546], [2.03, 0.175, 14.116], [6.797, 8.0, 7.547], [1.134, 3.426, 9.386], [1.538, 8.068, 5.959], [9.853, 0.628, 8.227], [2.889, 5.972, 6.287], [6.051, 10.086, 6.106], [4.335, 4.993, 14.598], [0.8, 1.918, 9.883], [4.785, 4.361, 5.383], [3.237, 8.453, 14.471], [0.396, 4.563, 10.271], [4.118, 2.775, 10.439], [10.434, 0.552, 9.708], [9.567, 6.902, 5.739], [9.69, 3.178, 11.997], [6.323, 9.183, 11.919], [7.628, 6.433, 11.362], [9.976, 4.324, 5.707], [4.895, 9.647, 8.427], [7.15, 6.618, 8.34], [6.222, 2.207, 5.546], [5.825, 8.331, 14.751], [9.106, 5.906, 11.822], [7.487, 4.775, 5.274], [0.604, 3.731, 7.831], [3.409, 4.463, 6.266], [5.507, 8.925, 7.109], [6.265, 3.812, 5.832], [6.119, 9.948, 14.669], [6.944, 5.89, 16.23], [0.049, 7.833, 8.128], [9.321, 1.089, 13.448], [2.859, 7.511, 6.727], [6.572, 5.318, 11.789], [9.984, 9.557, 6.128], [4.855, 8.543, 12.32], [9.77, 0.587, 6.62], [8.896, 3.625, 21.712], [1.903, 8.876, 21.719], [7.146, 10.289, 22.198], [3.646, 1.23, 23.726], [8.799, 4.56, 17.889], [5.538, 8.919, 19.54], [2.072, 3.411, 19.57], [5.398, 2.376, 23.3], [0.806, 3.592, 15.676], [7.481, 2.596, 16.429], [3.652, 8.921, 23.678], [0.123, 0.352, 18.027], [5.338, 7.346, 18.215], [1.899, 6.154, 21.91], [7.149, 6.48, 23.722], [10.443, 7.44, 20.053], [7.148, 5.039, 22.196], [1.899, 3.626, 21.715], [0.218, 4.185, 20.004], [5.401, 3.623, 21.713], [3.648, 10.288, 22.201], [8.763, 7.425, 17.769], [8.898, 8.874, 21.716], [3.591, 0.808, 18.049], [0.15, 6.48, 23.724], [5.397, 0.902, 21.912], [7.148, 1.231, 23.722], [5.559, 4.659, 18.149], [9.505, 3.078, 16.568], [9.412, 2.054, 18.422], [8.897, 2.377, 23.297], [3.65, 3.671, 23.672], [3.673, 4.784, 20.044], [1.9, 7.625, 23.302], [1.899, 0.903, 21.911], [0.148, 1.231, 23.724], [3.65, 6.478, 23.722], [3.614, 9.805, 19.828], [1.232, 7.369, 10.629], [5.524, 10.496, 18.023], [0.148, 10.29, 22.2], [3.649, 5.039, 22.196], [8.85, 8.61, 19.564], [9.67, 8.915, 15.012], [5.447, 3.464, 19.683], [3.892, 5.87, 18.072], [7.219, 4.809, 20.073], [3.882, 2.221, 19.591], [4.376, 6.265, 13.59], [5.399, 7.626, 23.298], [1.898, 2.376, 23.3], [0.148, 8.922, 23.675], [7.193, 6.131, 18.165], [1.636, 1.614, 18.541], [7.009, 2.273, 19.287], [8.898, 0.9, 21.91], [1.522, 8.439, 19.642], [5.397, 8.874, 21.713], [7.282, 0.94, 17.771], [7.187, 7.54, 19.789], [5.399, 6.151, 21.907], [3.736, 2.254, 16.752], [7.146, 8.922, 23.672], [7.26, 0.025, 15.671], [7.148, 3.673, 23.674], [7.144, 10.06, 20.075], [0.145, 3.673, 23.671], [0.148, 5.041, 22.197], [8.899, 7.626, 23.301], [8.899, 6.153, 21.91], [0.114, 10.152, 20.011], [8.824, 3.563, 19.625], [2.624, 3.581, 16.216], [0.458, 6.633, 15.504], [0.862, 8.13, 12.985], [10.014, 1.111, 16.177], [7.262, 2.298, 12.069], [10.026, 7.86, 16.488], [0.606, 8.898, 17.762], [8.91, 4.209, 14.92], [1.768, 2.303, 12.989], [0.077, 5.088, 14.725], [4.034, 5.521, 16.088], [2.717, 7.158, 18.911], [4.666, 0.148, 14.846], [8.692, 10.078, 18.03], [3.121, 3.947, 14.424], [9.056, 0.085, 14.934], [6.084, 3.655, 12.368], [7.124, 4.277, 15.533], [2.318, 4.421, 17.861]]}, "structure_after_r2SCAN": {"cell_angstrom": [10.5, 10.5, 29.0], "elements": "O O O O O O Si O Si Si Si O O O O O Si Si Si O O O O O O Si Si Si O O O Si O O O O Si O O O O Si O O O O Si Si O O Si Si O O Si O O O O O Si Si Si Si O O O Si O O O Si O O Hf O O Hf Hf Hf O O O Hf O O O O Hf O O O Hf O O Hf O O O O Hf O Hf O O Hf O O O O O O Hf Hf Hf O Hf Hf O O O Hf Hf O Hf O O O Hf O Hf O O O O O O O O Hf Hf O O Hf Ga O Ba O O Ga O O Ba Ga O O O O O Ga Ga Ga O", "tags": "0100011001001011101011011001110111101000011011110111000011000001101010102222111211211221221221212221112212222111221111111222111212112121212222111111111111111111111", "positions_angstrom": [[2.609, 7.785, 8.311], [0.792, 4.998, 12.869], [5.663, 5.964, 8.528], [4.306, 8.141, 6.363], [8.296, 1.01, 6.199], [7.37, 7.92, 11.956], [8.85, 1.793, 12.042], [8.242, 5.737, 7.523], [5.286, 4.387, 8.462], [10.232, 4.714, 11.666], [10.488, 8.053, 6.477], [6.395, 3.799, 7.452], [2.719, 3.402, 10.0], [2.153, 3.563, 5.743], [5.38, 3.657, 9.862], [0.951, 9.742, 9.736], [3.267, 10.029, 15.024], [8.825, 5.439, 6.036], [1.241, 8.121, 9.236], [3.838, 4.085, 7.8], [4.393, 1.26, 9.88], [4.432, 2.912, 12.013], [0.274, 1.742, 6.032], [6.811, 10.176, 13.138], [5.922, 4.132, 14.178], [6.728, 1.001, 6.53], [0.624, 3.317, 6.277], [4.711, 7.845, 13.77], [7.793, 6.798, 9.777], [9.339, 0.74, 10.845], [6.477, 1.127, 8.157], [5.581, 0.315, 9.285], [2.767, 10.22, 16.587], [6.352, 10.07, 10.527], [2.273, 0.163, 13.971], [6.797, 8.0, 7.547], [1.17, 3.419, 9.369], [1.538, 8.068, 5.959], [9.853, 0.628, 8.227], [2.889, 5.972, 6.287], [6.051, 10.086, 6.106], [4.531, 5.032, 14.476], [0.861, 1.901, 9.851], [4.785, 4.361, 5.383], [3.391, 8.42, 14.551], [0.424, 4.571, 10.214], [4.153, 2.764, 10.432], [10.483, 0.543, 9.683], [9.567, 6.902, 5.739], [9.722, 3.185, 11.925], [6.367, 9.202, 11.901], [7.671, 6.432, 11.341], [9.976, 4.324, 5.707], [4.895, 9.647, 8.427], [7.15, 6.618, 8.34], [6.222, 2.207, 5.546], [5.996, 8.263, 14.686], [9.152, 5.909, 11.803], [7.487, 4.775, 5.274], [0.604, 3.731, 7.831], [3.409, 4.463, 6.266], [5.507, 8.925, 7.109], [6.265, 3.812, 5.832], [6.297, 9.88, 14.669], [7.316, 5.848, 16.074], [0.049, 7.833, 8.128], [9.407, 1.104, 13.393], [2.859, 7.511, 6.727], [6.627, 5.29, 11.712], [9.984, 9.557, 6.128], [4.881, 8.623, 12.326], [9.77, 0.587, 6.62], [9.259, 3.606, 21.506], [2.266, 8.857, 21.512], [7.509, 10.27, 21.991], [4.009, 1.211, 23.52], [9.12, 4.469, 17.704], [5.867, 8.865, 19.347], [2.41, 3.401, 19.382], [5.761, 2.358, 23.094], [1.008, 3.516, 15.541], [7.704, 2.475, 16.328], [4.014, 8.902, 23.471], [0.563, 0.272, 17.759], [5.721, 7.288, 18.055], [2.262, 6.135, 21.703], [7.512, 6.461, 23.515], [10.819, 7.361, 19.91], [7.511, 5.02, 21.989], [2.262, 3.607, 21.508], [0.567, 4.157, 19.807], [5.764, 3.604, 21.507], [4.01, 10.27, 21.994], [9.104, 7.339, 17.618], [9.261, 8.855, 21.509], [3.923, 0.827, 17.899], [0.512, 6.461, 23.517], [5.759, 0.883, 21.705], [7.511, 1.212, 23.515], [5.899, 4.594, 17.918], [9.714, 2.946, 16.386], [9.771, 1.95, 18.255], [9.26, 2.358, 23.09], [4.012, 3.653, 23.465], [4.044, 4.759, 19.846], [2.263, 7.606, 23.095], [2.261, 0.885, 21.704], [0.51, 1.213, 23.518], [4.013, 6.459, 23.516], [3.969, 9.809, 19.684], [1.241, 7.334, 10.589], [5.802, 10.414, 17.844], [0.511, 10.272, 21.993], [4.011, 5.02, 21.989], [9.252, 8.544, 19.361], [9.927, 8.854, 14.866], [5.814, 3.444, 19.485], [4.246, 5.84, 17.898], [7.569, 4.778, 19.868], [4.245, 2.204, 19.393], [4.5, 6.283, 13.436], [5.762, 7.607, 23.091], [2.261, 2.358, 23.093], [0.51, 8.903, 23.468], [7.54, 6.086, 18.004], [1.967, 1.615, 18.428], [7.368, 2.236, 19.162], [9.261, 0.882, 21.703], [1.873, 8.382, 19.48], [5.759, 8.855, 21.506], [7.621, 0.791, 17.755], [7.555, 7.533, 19.637], [5.762, 6.132, 21.7], [4.002, 2.25, 16.576], [7.508, 8.904, 23.465], [7.502, -0.103, 15.627], [7.511, 3.654, 23.467], [7.491, 10.075, 19.791], [0.508, 3.654, 23.464], [0.511, 5.022, 21.99], [9.262, 7.607, 23.094], [9.262, 6.134, 21.703], [0.501, 10.1, 19.796], [9.186, 3.492, 19.423], [2.814, 3.522, 16.074], [0.721, 6.554, 15.348], [1.116, 8.066, 12.923], [10.32, 1.017, 15.978], [7.314, 2.256, 11.993], [10.328, 7.796, 16.328], [0.895, 8.755, 17.625], [9.095, 4.096, 14.774], [1.843, 2.33, 12.919], [0.222, 5.024, 14.623], [4.374, 5.666, 15.93], [3.17, 7.181, 18.785], [4.848, 0.059, 14.976], [9.111, 9.994, 17.83], [3.284, 4.021, 14.344], [9.244, -0.002, 14.816], [6.168, 3.626, 12.292], [7.316, 4.186, 15.455], [2.635, 4.431, 17.679]]}, "run_times": ["melt and quench of 2 cells with the learned potential PET-MAD, 64 runs (163 atoms): 2,168 to 7,586 s each on 4 vCPUs (AMD EPYC, Intel Xeon).", "r²SCAN relaxation, 128 runs (163 atoms): 116 to 710 s each on 16 vCPUs (AMD EPYC, Intel Xeon).", "HSE06 single point, 4 runs (163 atoms): 454 to 679 s each on 16 vCPUs (AMD EPYC)."]}